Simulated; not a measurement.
{"material": "amorphous Hf₅₁Y₂₈Al₂₁ oxynitride with 47% N", "family": "amorphous high-κ oxides", "design": {"base": "Hf", "second": "Y", "second_percent": 28, "third": "Al", "third_percent": 21, "fourth": null, "fourth_percent": 0, "nitrogen": 47}, "nominal_atomic_percent": {"Al": 8.67, "Hf": 21.07, "N": 27.59, "O": 31.11, "Y": 11.57}, "method": "One cell of this glass, which learned potentials quenched from the melt and DFT then relaxed. One cell's values scatter about the glass's. Springs kept the hot anions from pairing. So fast a quench leaves more disorder than a real glass has, and the composition may really crystallise or unmix. VASP then calculated the cells in r²SCAN+rVV10 at one k-point, without spin. A cell counts as relaxed if no force is over 0.15 eV/Å. A learned potential proposes how the ions follow a strain or a field, and directions in which it slides are pinned. That can leave one cell's modulus a fifth too high. The moduli are Voigt's averages, an upper bound. Neighbours are counted within 1.32 times the cation's usual distance to its three nearest anions, and their means are over the cations. The mean bond length averages each kind of bond's median. The formation energy is from the elements' crystals and molecules, whose runs had their own cutoff and k-meshes, with no correction. The electrons' responses are plain r²SCAN's. The spectrum is of independent electrons on a finer mesh, with the empty bands raised by HSE06's shift. Tauc's line is fitted where α is 30,000 to 200,000 per cm, and no gap is given where it ends well below the cells' lowest transitions. The index is at 633 nm, from ε∞ in a finite field, with that spectrum's dispersion.", "check_against_measurements": {"summary": "Against measurements on dense films and bulk glasses of oxides and oxynitrides, this method's mean error, and its root-mean-square error in a change, were: density 1% low and 5% (45 cases); Young's modulus 18% low and 21% (29 cases); index 1% high and 3% (34 cases); dielectric constant κ 3% low and 37% (76 cases); Tauc gap 13% low and 23% (31 cases, and 1 with no value). Over amorphous materials of all sorts, they were 1% high and 2% for 50 bond lengths, and 1% high and 13% for 53 coordination numbers. No formation energy or thermal conductivity was compared.", "properties": {"density": {"bar": "met", "least_change_taken_as_resolved": "12%"}, "Young's modulus": {"bar": "missed, with an error in a change of 21% (23% among films), against a bar of 11% and 64% for predicting no change", "least_change_taken_as_resolved": "26%"}, "refractive index": {"bar": "missed, with an error in a change of 4.1% among films, against a bar of 3.5% and 19% for predicting no change", "least_change_taken_as_resolved": "7%"}, "dielectric constant κ": {"bar": "missed, with an error in a change of 37% (45% among films), against a bar of 15% and 90% for predicting no change", "least_change_taken_as_resolved": "57%"}, "Tauc gap": {"bar": "missed, with an error in a change of 23%, against a bar of 9% and 39% for predicting no change", "least_change_taken_as_resolved": "26%"}, "mean bond length": {"bar": "missed, with an error in a change of 2.7% among films, against a bar of 2% and 22% for predicting no change", "least_change_taken_as_resolved": "4%"}, "mean coordination number": {"bar": "missed, with an error in a change of 13% (15% among films), against a bar of 10% and 69% for predicting no change", "least_change_taken_as_resolved": "17%"}}}, "atoms_in_the_cell": {"Al": 8, "Hf": 21, "N": 27, "O": 30, "Y": 11}, "density_g_per_cm3": 7.387, "youngs_modulus_gpa": 124.021, "mean_coordination": 5.425, "mean_bond_length_angstrom": 2.161, "formation_energy_ev_per_atom": -2.667, "bulk_modulus_gpa": 102.022, "shear_modulus_gpa": 47.796, "failures": [], "structure_from_the_learned_potential": {"cubic_cell_side_angstrom": 10.904, "positions_angstrom": {"Al": [[4.965, 5.009, 2.161], [10.815, 1.946, 2.051], [8.881, 8.013, 10.58], [3.567, 2.936, 7.117], [7.361, 0.714, 4.278], [8.817, 8.843, 4.719], [0.531, 4.591, 3.389], [7.559, 6.12, 5.646]], "Hf": [[7.145, 5.49, 0.172], [10.811, 10.004, 8.185], [6.432, 10.111, 9.875], [3.009, 8.381, 3.773], [9.961, 7.004, 2.567], [0.742, 7.642, 9.847], [8.452, 8.062, 7.664], [3.441, 5.566, 4.987], [9.094, 1.864, 10.442], [2.571, 6.342, 1.428], [4.218, 0.217, 4.844], [0.469, 2.023, 7.607], [2.08, 0.038, 2.165], [9.154, 5.037, 8.583], [3.334, 9.133, 10.79], [10.29, 4.615, 0.59], [8.922, 10.349, 2.023], [5.027, 5.743, 7.941], [2.889, 0.048, 8.312], [6.634, 3.092, 9.039], [3.2, 2.872, 3.584]], "N": [[0.692, 5.713, 1.892], [9.834, 9.275, 6.481], [1.689, 9.564, 9.319], [9.023, 6.113, 6.839], [7.919, 6.709, 9.576], [2.69, 7.097, 10.448], [8.539, 1.378, 1.424], [8.404, 3.827, 10.351], [2.526, 8.825, 1.781], [4.763, 9.127, 4.246], [0.003, 0.063, 2.385], [7.008, 1.176, 9.768], [1.795, 2.136, 2.285], [3.719, 2.171, 5.439], [2.427, 2.219, 8.449], [7.449, 7.939, 5.553], [0.049, 2.641, 0.195], [10.165, 3.317, 3.074], [10.807, 5.618, 9.86], [3.412, 4.823, 7.103], [3.816, 6.567, 3.094], [9.853, 8.549, 9.156], [7.971, 3.46, 7.626], [2.03, 4.363, 4.371], [8.705, 5.661, 1.586], [7.126, 9.6, 8.068], [9.925, 0.917, 8.61]], "O": [[4.797, 4.235, 3.811], [10.87, 1.961, 5.714], [3.442, 4.424, 1.296], [10.857, 4.015, 7.552], [2.252, 10.392, 4.21], [5.874, 6.408, 1.449], [8.859, 10.59, 4.238], [8.126, 1.935, 5.445], [6.877, 10.594, 2.75], [5.918, 5.545, 6.168], [8.351, 8.36, 2.896], [5.675, 4.803, 9.63], [1.086, 7.026, 7.9], [3.808, 10.355, 6.674], [4.486, 10.269, 9.313], [6.208, 0.257, 5.587], [4.771, 7.594, 7.948], [7.732, 4.682, 4.593], [7.998, 9.433, 0.297], [10.298, 7.998, 0.794], [4.132, 0.977, 2.854], [5.266, 2.754, 7.609], [6.15, 3.79, 1.36], [2.333, 7.236, 5.328], [1.24, 0.141, 6.978], [10.386, 5.732, 4.327], [5.282, 9.362, 0.625], [10.55, 8.392, 4.124], [6.567, 2.144, 3.522], [2.836, 0.41, 0.28]], "Y": [[9.545, 3.734, 5.574], [8.034, 3.634, 2.654], [7.944, 0.745, 7.329], [5.575, 8.935, 6.464], [0.18, 7.133, 5.901], [6.062, 8.433, 2.519], [6.164, 3.227, 5.52], [6.006, 1.325, 1.602], [2.313, 2.556, 0.177], [1.645, 5.092, 8.478], [0.147, 10.816, 4.873]]}}, "structure_relaxed_by_dft": {"cubic_cell_side_angstrom": 10.925, "positions_angstrom": {"Al": [[4.966, 5.021, 2.168], [10.83, 1.948, 2.07], [8.895, 8.046, 10.606], [3.584, 2.943, 7.133], [7.368, 0.72, 4.276], [8.837, 8.869, 4.73], [0.537, 4.618, 3.392], [7.575, 6.141, 5.646]], "Hf": [[7.162, 5.513, 0.181], [10.83, 10.026, 8.207], [6.449, 10.118, 9.887], [3.01, 8.386, 3.782], [9.982, 7.029, 2.576], [0.728, 7.648, 9.878], [8.467, 8.072, 7.697], [3.437, 5.565, 5.005], [9.116, 1.856, 10.472], [2.58, 6.362, 1.434], [4.232, 0.226, 4.846], [0.479, 2.035, 7.628], [2.081, 0.016, 2.168], [9.186, 5.021, 8.578], [3.35, 9.13, 10.789], [10.299, 4.614, 0.604], [8.936, 10.373, 2.043], [5.047, 5.735, 7.952], [2.902, 0.049, 8.326], [6.655, 3.097, 9.077], [3.21, 2.893, 3.571]], "N": [[0.696, 5.727, 1.889], [9.848, 9.309, 6.491], [1.701, 9.578, 9.326], [9.028, 6.125, 6.856], [7.942, 6.741, 9.596], [2.693, 7.095, 10.454], [8.535, 1.388, 1.448], [8.415, 3.834, 10.388], [2.529, 8.827, 1.769], [4.765, 9.151, 4.258], [10.921, 0.068, 2.391], [7.015, 1.175, 9.791], [1.789, 2.125, 2.302], [3.757, 2.196, 5.441], [2.43, 2.243, 8.474], [7.466, 7.96, 5.55], [0.035, 2.638, 0.206], [10.186, 3.345, 3.069], [10.83, 5.605, 9.882], [3.412, 4.837, 7.104], [3.825, 6.582, 3.1], [9.88, 8.566, 9.178], [7.999, 3.433, 7.642], [2.024, 4.36, 4.384], [8.716, 5.681, 1.598], [7.157, 9.643, 8.069], [9.953, 0.936, 8.634]], "O": [[4.804, 4.264, 3.824], [10.862, 1.948, 5.74], [3.436, 4.425, 1.31], [10.887, 4.029, 7.572], [2.262, 10.4, 4.208], [5.888, 6.411, 1.466], [8.87, 10.616, 4.238], [8.134, 1.956, 5.414], [6.879, 10.614, 2.764], [5.961, 5.544, 6.203], [8.37, 8.381, 2.901], [5.7, 4.826, 9.644], [1.065, 7.03, 7.92], [3.817, 10.386, 6.679], [4.5, 10.284, 9.321], [6.224, 0.26, 5.592], [4.818, 7.597, 7.953], [7.749, 4.692, 4.6], [8.029, 9.48, 0.296], [10.318, 7.995, 0.787], [4.121, 0.982, 2.857], [5.281, 2.791, 7.636], [6.146, 3.796, 1.359], [2.327, 7.238, 5.324], [1.245, 0.158, 7.013], [10.419, 5.757, 4.332], [5.303, 9.354, 0.616], [10.566, 8.417, 4.131], [6.546, 2.143, 3.525], [2.846, 0.401, 0.279]], "Y": [[9.57, 3.737, 5.561], [8.028, 3.625, 2.665], [7.973, 0.764, 7.317], [5.587, 8.966, 6.475], [0.176, 7.152, 5.919], [6.073, 8.446, 2.539], [6.182, 3.236, 5.526], [6.011, 1.311, 1.594], [2.31, 2.536, 0.195], [1.672, 5.112, 8.516], [0.151, 10.83, 4.89]]}}, "run_times": ["melt and quench on the learned potential PET-MAD-S 1.6 (with VASP's single points, to correct its pressure), 6 runs (97 to 104 atoms): 4,486 to 7,987 s each on 4 vCPUs (AMD EPYC, Intel Xeon).", "r²SCAN+rVV10 relaxation in VASP, 6 runs (97 to 104 atoms): 503 to 1,116 s each on 16 vCPUs (AMD EPYC, Intel Xeon).", "r²SCAN response to a field in VASP, 4 runs (97 to 104 atoms): 1,962 to 3,185 s each on 16 vCPUs (AMD EPYC).", "r²SCAN+rVV10 force constants in VASP, 4 runs (97 to 104 atoms): 568 to 952 s each on 16 vCPUs (AMD EPYC, Intel Xeon).", "r²SCAN+rVV10 elastic constants in VASP, 6 runs (97 to 104 atoms): 1,015 to 1,840 s each on 16 vCPUs (AMD EPYC).", "HSE06 levels in VASP, 4 runs (97 to 104 atoms): 354 to 418 s each on 16 vCPUs (AMD EPYC, Intel Xeon).", "r²SCAN optical spectrum in VASP, 4 runs (97 to 104 atoms): 708 to 1,013 s each on 16 vCPUs (AMD EPYC, Intel Xeon)."]}